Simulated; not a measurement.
{"film": "amorphous InGaZnO₄", "defect": "a proton", "series": "Protons in whole cells of amorphous In–Ga–Zn oxides, from film to film", "method": "Plane-wave PAW DFT in our DFT code, at the one k-point (¼, ¼, ¼) and at the film's own fixed lattice. r²SCAN found the structures, with the middle of a smooth cutoff at 330 eV in the searches and then at 540 eV. HSE06, DD-PBE0 and HISS are single points at those structures, at 510 eV. DD-PBE0 has 1/ε∞ = 0.276 of exact exchange, by the film's calculated ε∞, and HISS is a double range-separated hybrid. An even number of electrons was relaxed without spin, and then tested for a lower magnetic state in r²SCAN, but not in the hybrids. \"HSE06, relaxed\" has each structure converged again in HSE06. The search alone was at the k-point (½, ½, ½). A site is named by the metals about its O in the perfect film. The proton was relaxed from three starts on every O, and from more on the lower ones, with no anneal of the film. The hydride was relaxed in holes throughout the cell, and again about the lowest. A minimum or a hop wasn't kept if its atoms that move over 0.5 Å are 20 or more, and form a chain across the cell, and so join their own images. A glass can relax for good when it's disturbed. So at low or limiting minima the defect was undone and the film relaxed, and any gain of over 0.05 eV was added back there, and at each minimum that is nearer to that film than to the first. That test can miss a gain, so a low site may still owe some of its depth to one. It can also find a gain that a form hadn't taken, which puts that form too high. At −1, H was also searched throughout the cell as a hydroxyl beside two electrons that metals trap, mostly by drawing two metals together as the O between them made way. That search was at (¼, ¼, ¼), and passed over any form whose undoing left the glass itself lower. Each such form has its own correction for images. It had no hops, so how fast it arises is unknown. Hops between those minima were then tried in rounds, the likeliest to carry the flow first, by nudged elastic bands or from guessed saddles, and each saddle was converged and relaxed down both sides. It gets the lesser of their gains, and lies no lower than either. A converged elastic band also joins its own ends, at its top, and a low one that failed to was run longer, with twice the images. A band can step over a narrow saddle or a gain, or pass through a minimum or a hop that spans the cell, and so may join its ends too low. The search paired only minima whose O lie within 3.5 Å in the perfect film, and tried at most two hops between two O. But the film can shift two O together, so a last stage also allowed pairs whose O lie further apart, and any hop that was guessed to be low. It tried those that were likely to lower the way across, in up to six rounds. The long-range barrier is the top of the lowest way that was found from a site to its own periodic image, over the cell's lowest site, without the zero-point energy. The diffusivity D is that of one defect in equilibrium on the whole periodic network, as the mean of three axes. The search aims at the lowest way in any direction, so D is often that of one channel, which repeats from cell to cell. Rates are from harmonic transition-state theory with quantum modes and no thermal expansion, times Skodje and Truhlar's tunnelling factor for a parabolic barrier. A prefactor is one saddle's rate divided by exp(−barrier/kT), so it includes the zero-point energy, which the barrier leaves out. Every method's rate has r²SCAN's prefactor, in which any other mode within 15 cm⁻¹ of zero counts as 15. The modes are the whole cell's, at the search's settings. A site's share of the time includes its vibrations' free energy, and a rate from the lowest site counts only for that site's share. Only the sites and saddles that matter most were converged at 540 eV, and have their own hybrids and modes. The rest keep the search's energies, moved as those moved on average, though a hybrid can reorder them by a few tenths of an eV. A linear fit of ours, of the hybrids' energies to interatomic distances, then picked any further minima of charge +1 that a hybrid might put under the lowest, and up to three of those were converged too. One was passed over if it lay in another relaxed film, or if its own or a neighbour's undoing showed a gain in r²SCAN, or by that fit one of over half its depth in a hybrid. No value is the fit's. It also picked saddles to converge, where their assumed heights made a hybrid's way across seem too low or too high. A step's free energy is never taken as lower than that of either end. Where unconverged minima more than halved D in that way, the weightiest were converged too. A missed hop would make D too low, and a missed deeper site too high. A real film also has rarer and deeper sites than one cell, and other defects that trap, so fewer defects should move more slowly there. A formation energy has the Fermi level at the same method's conduction edge, with the atoms at rest, counts O from ½O₂ and H from ½H₂, and has Kumagai and Oba's correction for a charge's images, as the mean over the cell's converged structures at that charge. The level is the Fermi level at which the lowest forms that were found at the two charges tie, wherever they lie in the cell. It's counted from that edge, so one in the gap is negative. D at the edge is for the Fermi level at the conduction edge, if the proton freely becomes the cell's lowest hydride or, where that was searched, its lowest hydroxyl beside two trapped electrons, which are assumed not to move. It counts H's own three modes in each. A hydride can in fact hop, which may raise it by several decades where the (+1/−1) level is in the gap, while a lower form at −1 would lower it. In, Ga and Zn count as bonded to O within 2.65, 2.35 and 2.5 Å, and to H within 2.45, 2.2 and 2.25. A bond to O is broken or made if it passes that by 0.15 Å on both sides.", "film's_making": "The film is modelled by 8 cubic, periodic and stoichiometric cells of 168 atoms, with no surface and no hydrogen of their own. A learned potential cooled each from a melt, at 10 K/ps from 1,900 to 700 K, at no pressure. r²SCAN relaxed the cells to zero pressure, though a cube keeps a shear stress of about 1 GPa, and aged them: it put a vacancy (neutral, and +2) or a proton at each O, or a hydride beside each metal atom, relaxed, undid that and relaxed again, and kept any form that was over 0.04 eV lower with no O–O or metal–metal bond. A wider search can still find lower ones. A sputtered or ALD film isn't made so, and its structure may differ.", "known_errors": "In six cells of different compositions, r²SCAN's search went on with more starts at every O and about 70% more hops, but within its limits on which minima it pairs. That moved the barrier by at most 0.04 eV (3%), and D at 300 °C by at most 0.4 of a decade. An anneal by a learned potential, of 32 ps at up to 900 K, then led to a deeper site in two, by 0.12 and 0.18 eV (9 and 15% of the barrier, and about a decade in D), or in all six, by up to 0.5, if changes that span the cell count. In 14 cells the lowest site and the two weightiest saddles were converged again in a cell eight times as large, in r²SCAN at the lower cutoff and with no new search. The heights of 27 saddles moved by 0.12 eV (root mean square; 9% of the mean barrier), and by up to 0.3, while 1 didn't converge. None of those cells was of lowered density. Some of a site's depth in a hybrid may be a gain of the film's that r²SCAN lacks. The remaining tests were of single hops in such films. At the full cutoff and with opposite finite differences, 12 hops' r²SCAN prefactors moved by 0.08 of a decade (root mean square; 20%), but the harmonic approximation itself wasn't tested. At the same structures, 31 r²SCAN barriers differed in VASP by 0.05 eV (root mean square; 6%). Against the RPA at the same structures, 36 barriers of defects with H were on average 12% lower in r²SCAN, and 7 to 8% in HSE06 and DD-PBE0, while HISS's scattered by 12%. For 24 of bare vacancies, the root mean square difference was 5% in HSE06 and DD-PBE0, 10% in r²SCAN and 14% in HISS.", "lab_check": "For H⁺ in crystalline In₂O₃, HSE06's diffusivity at 450 °C was 6 times the measured one, within our bar of 30 times, but its activation energy was 44% (0.21 eV) too high, which misses our bar of 25%. In amorphous InGaZnO₄, HSE06's diffusivity (a geometric mean of eight cells) was off from four measured ones by a factor of 12 (from the logarithms' root mean square), within the bar of 30, being about 12 times too low at 100 °C and 19 times too high at 400. Its activation energy was 54% (0.44 eV) over the slope through those four, which misses the bar of 25%, and the other methods' were 46 to 68% over. The search was widened after the first comparison, in which HSE06 had a factor of 14 and 61%. The four are from one study, by way of a later paper's figure, of films rich in H whose ratio we took to be 1:1:1, and don't lie on one line: deuterium's slope up to 200 °C is 0.89 eV, and H's from 300 °C is 1.29. In crystalline ZnO, where we set no bar as measured slopes disagree, HSE06's diffusivity at 300 °C was about 85 times two measured ones, which traps may lower. Models of films' anneals and transistors' drift that were built on like calculations have missed their tests against measurements.", "cell": {"name": "cell 5", "atoms": "In24 Ga24 Zn24 O96", "side_Å": 12.84, "film's_density_g/cm³": 5.84, "defects_per_cm³": "5e+20"}, "search": "432 relaxations and 361 tried hops (1 of them in the last stage) gave 299 minima and 274 saddles that were kept. Of those, 7 sites and 13 tops were converged at 540 eV and kept, which in r²SCAN at 300 °C have 99% of the defect's time and 89% of the resistance. The main ones are given.", "lowest_sites": [{"site": "O 136 (InGaZn)", "hydrogen": [{"nearest_O_Å": 0.981, "next_O_Å": 1.91, "between_those_O_Å": 2.73, "nearest_O's_metals": "Ga at 1.87 Å (4 O), In at 2.33 Å (6 O)", "Bader_charge_e": 0.62}], "film's_change": {"furthest_move": "Zn by 0.84 Å", "move_over_0.5_Å": "1 Zn, 1 In and 1 O", "bonds_broken": "2 In–O and 2 Zn–O", "bonds_made": "1 In–O and 1 Zn–O"}, "over_the_lowest_eV": {"r²SCAN": 0.0, "HSE06": 0.0, "DD-PBE0": 0.0, "HISS": 0.0, "HSE06, relaxed": 0.0}, "share_of_the_defect's_time_in_r²SCAN": {"100 °C": "98%", "400 °C": "95%"}}, {"site": "O 126 (In2Ga)", "hydrogen": [{"nearest_O_Å": 0.965, "next_O_Å": 2.4, "between_those_O_Å": 3.36, "nearest_O's_metals": "In at 2.12 Å (6 O), In at 2.12 Å (6 O)", "Bader_charge_e": 0.57}], "film's_change": {"furthest_move": "Zn by 0.98 Å", "move_over_0.5_Å": "1 Zn, 2 Ga and 3 O", "bonds_broken": "2 Ga–O and 3 Zn–O", "bonds_made": "2 In–O, 2 Ga–O and 2 Zn–O"}, "over_the_lowest_eV": {"r²SCAN": 0.03, "HSE06": 0.13, "DD-PBE0": 0.12, "HISS": 0.14, "HSE06, relaxed": 0.16}, "share_of_the_defect's_time_in_r²SCAN": {"100 °C": "1%", "400 °C": "2%"}}], "lowest_way_across_in_r²SCAN": {"steps": 11, "sites": "O 120 (InGaZn), O 81 (InZn3), O 98 (GaZn2), O 72 (GaZn3), O 108 (InGaZn), O 73 (InZn2), O 105 (Ga2Zn), O 129 (In2Zn), O 120 (InGaZn)"}, "limiting_steps": [{"step": "the proton turns on its O", "top": "a saddle", "sites": ["GaZn3"], "H_moves_Å": 2.14, "film's_change": {"furthest_move": "O by 0.69 Å", "move_over_0.5_Å": "1 O", "bonds_broken": "1 Zn–O"}, "hydrogen": [{"nearest_O_Å": 0.965, "next_O_Å": 2.42, "between_those_O_Å": 2.94, "nearest_O's_metals": "Ga at 1.87 Å (4 O), Zn at 2.09 Å (4 O)", "Bader_charge_e": 0.55}], "atoms_within_3.5_Å_of_the_moving_H_xyz": "H 0.00 0.00 0.00; O -0.78 0.57 0.05; Zn 1.12 -1.70 -0.87; Zn 0.33 1.96 1.16; Ga -1.94 0.15 -1.36; O -0.54 -2.35 -0.09; O 0.96 0.44 2.26; Zn -1.78 -1.39 1.29; O 1.99 1.94 0.24; O 2.02 -1.65 1.02; O 2.33 -0.45 -1.72; In 2.97 0.31 1.01; O 0.73 1.72 -2.60; O -1.42 -0.95 -2.74; O -3.02 -1.06 -0.50; Ga 1.09 -1.52 2.72; Ga 1.70 2.71 -1.39", "imaginary_wavenumber_cm⁻¹": 294, "over_the_lowest_site_eV": {"r²SCAN": 1.17, "HSE06": 1.25, "DD-PBE0": 1.26, "HISS": 1.3, "HSE06, relaxed": 1.28}, "prefactor_from_r²SCAN's_lowest_site_THz": {"100 °C": 11.0, "200 °C": 11.0, "300 °C": 10.0, "400 °C": 10.0}, "share_of_the_network's_resistance_in_r²SCAN": {"100 °C": "28%", "400 °C": "31%"}}, {"step": "the proton moves to another O", "top": "a saddle", "sites": ["In2Zn", "InGaZn"], "H_moves_Å": 1.89, "film's_change": {"furthest_move": "O by 0.35 Å"}, "hydrogen": [{"nearest_O_Å": 1.147, "next_O_Å": 1.28, "between_those_O_Å": 2.39, "nearest_O's_metals": "Ga at 1.84 Å (4 O), Zn at 2.00 Å (4 O), In at 2.53 Å (6 O)", "Bader_charge_e": 0.61}], "atoms_within_3.5_Å_of_the_moving_H_xyz": "H 0.00 0.00 0.00; O 0.90 0.44 -0.55; O -0.85 -0.17 0.94; Zn -0.51 1.11 -1.80; In 1.01 0.12 1.95; In -1.06 -2.25 0.99; O 1.36 -1.89 1.50; Zn -2.23 1.22 1.11; Ga 2.37 0.11 -1.61; O -2.00 1.97 -0.93; O -0.77 -2.92 -1.03; O -0.91 -0.33 -3.06; O 1.56 2.07 2.14", "imaginary_wavenumber_cm⁻¹": 642, "over_the_lowest_site_eV": {"r²SCAN": 1.17, "HSE06": 1.19, "DD-PBE0": 1.19, "HISS": 1.18, "HSE06, relaxed": 1.22}, "prefactor_from_r²SCAN's_lowest_site_THz": {"100 °C": 15.0, "200 °C": 7.6, "300 °C": 4.9, "400 °C": 3.6}, "share_of_the_network's_resistance_in_r²SCAN": {"100 °C": "30%", "400 °C": "11%"}, "sets_the_barrier_in": ["r²SCAN"]}, {"step": "the film rearranges about the defect", "top": "a saddle", "sites": ["GaZn3"], "H_moves_Å": 0.19, "film's_change": {"furthest_move": "In by 0.59 Å", "move_over_0.5_Å": "1 In", "bonds_broken": "2 In–O", "bonds_made": "1 In–O and 1 Zn–O"}, "hydrogen": [{"nearest_O_Å": 0.973, "next_O_Å": 1.98, "between_those_O_Å": 2.67, "nearest_O's_metals": "Ga at 1.87 Å (4 O), Zn at 2.16 Å (4 O), Zn at 2.41 Å (5 O)", "Bader_charge_e": 0.57}], "atoms_within_3.5_Å_of_the_moving_H_xyz": "H 0.00 0.00 0.00; O 0.00 0.44 -0.87; O 1.13 0.47 1.55; Zn 0.79 2.02 0.37; Zn -1.47 -1.56 0.63; Ga -1.45 0.13 -2.01; Zn 1.34 -1.44 -1.55; O -0.18 -2.39 -0.75; O -2.26 0.10 1.61; Ga 1.46 -1.45 1.97; O 2.40 -1.58 0.30; O -0.31 -1.87 2.24; O -2.57 -1.06 -1.17; Ga -2.26 1.89 1.17; O -0.74 2.95 0.94; O 2.48 2.04 -0.48; In 3.41 0.28 -0.04", "imaginary_wavenumber_cm⁻¹": 33, "over_the_lowest_site_eV": {"r²SCAN": 1.13, "HSE06": 1.25, "DD-PBE0": 1.27, "HISS": 1.36}, "prefactor_from_r²SCAN's_lowest_site_THz": {"100 °C": 9.0, "200 °C": 8.3, "300 °C": 7.9, "400 °C": 7.7}, "share_of_the_network's_resistance_in_r²SCAN": {"100 °C": "12%", "400 °C": "23%"}, "notes": ["Here, a run in relaxed HSE06 failed."]}, {"step": "the proton moves to another O", "top": "a saddle", "sites": ["Ga2Zn", "In2Zn"], "H_moves_Å": 2.36, "film's_change": {"furthest_move": "O by 0.27 Å"}, "hydrogen": [{"nearest_O_Å": 1.189, "next_O_Å": 1.27, "between_those_O_Å": 2.41, "nearest_O's_metals": "Zn at 1.99 Å (5 O), In at 2.12 Å (5 O), In at 2.20 Å (5 O)", "Bader_charge_e": 0.62}], "atoms_within_3.5_Å_of_the_moving_H_xyz": "H 0.00 0.00 0.00; O 1.08 0.00 0.50; O -1.17 0.45 -0.25; Zn 0.26 1.80 0.69; In 1.40 -2.10 0.47; O -0.61 -2.53 0.21; Ga -2.49 -0.60 0.64; O 0.51 2.26 -1.36; Ga -1.30 1.57 -1.79; Zn 2.03 1.29 -2.14; O -1.20 2.48 1.87; In 3.16 0.40 1.08; O -2.20 -1.42 2.27", "imaginary_wavenumber_cm⁻¹": 916, "over_the_lowest_site_eV": {"r²SCAN": 1.15, "HSE06": 1.2, "DD-PBE0": 1.21, "HISS": 1.21, "HSE06, relaxed": 1.23}, "prefactor_from_r²SCAN's_lowest_site_THz": {"100 °C": 31.0, "200 °C": 12.0, "300 °C": 6.8, "400 °C": 4.6}, "share_of_the_network's_resistance_in_r²SCAN": {"100 °C": "8%", "400 °C": "6%"}, "sets_the_barrier_in": ["HSE06", "DD-PBE0", "HISS", "HSE06, relaxed"]}], "long-range_barrier_eV": {"r²SCAN": 1.17, "HSE06": 1.2, "DD-PBE0": 1.21, "HISS": 1.21, "HSE06, relaxed": 1.23}, "its_range_across_methods": {"eV": 0.05, "percent_of_their_mean": 5}, "that_barrier_plus_the_lowest_site's_formation_energy_eV": {"r²SCAN": 0.01, "HSE06": 0.22, "DD-PBE0": 0.63, "HISS": 0.62, "HSE06, relaxed": 0.26}, "level_(+1/−1)_between_the_lowest_forms,_with_H⁻_alone_at_−1,_from_the_conduction_edge_eV": {"r²SCAN": 0.89, "HSE06": 0.72, "DD-PBE0": 0.32, "HISS": 0.32, "HSE06, relaxed": 0.7}, "that_level_with_the_lower_of_H⁻_and_a_hydroxyl_beside_two_trapped_electrons_eV": {"r²SCAN": 0.49, "HSE06": 0.25, "DD-PBE0": -0.16, "HISS": -0.13, "HSE06, relaxed": 0.22}, "methods_agree_on_that_one's_sign": false, "diffusivity": {"100 °C": {"log10_of_D_in_cm²/s": {"r²SCAN": -16.9, "HSE06": -17.4, "DD-PBE0": -17.4, "HISS": -17.4, "HSE06, relaxed": -17.8}, "range_in_decades": 0.9, "log10_of_D_at_the_edge": {"r²SCAN": -16.9, "HSE06": -17.4, "DD-PBE0": -21.7, "HISS": -20.9, "HSE06, relaxed": -17.8}, "proton's_over_deuteron's_in_r²SCAN": 2.1}, "200 °C": {"log10_of_D_in_cm²/s": {"r²SCAN": -13.7, "HSE06": -14.2, "DD-PBE0": -14.3, "HISS": -14.3, "HSE06, relaxed": -14.5}, "range_in_decades": 0.8, "log10_of_D_at_the_edge": {"r²SCAN": -13.7, "HSE06": -14.2, "DD-PBE0": -17.6, "HISS": -17.1, "HSE06, relaxed": -14.5}, "proton's_over_deuteron's_in_r²SCAN": 1.7}, "300 °C": {"log10_of_D_in_cm²/s": {"r²SCAN": -11.6, "HSE06": -12.0, "DD-PBE0": -12.1, "HISS": -12.3, "HSE06, relaxed": -12.2}, "range_in_decades": 0.7, "log10_of_D_at_the_edge": {"r²SCAN": -11.6, "HSE06": -12.0, "HSE06, relaxed": -12.2}, "proton's_over_deuteron's_in_r²SCAN": 1.5}, "400 °C": {"log10_of_D_in_cm²/s": {"r²SCAN": -10.2, "HSE06": -10.4, "DD-PBE0": -10.5, "HISS": -10.8, "HSE06, relaxed": -10.6}, "range_in_decades": 0.6, "log10_of_D_at_the_edge": {"r²SCAN": -10.2, "HSE06": -10.4, "DD-PBE0": -12.9, "HISS": -12.7, "HSE06, relaxed": -10.6}, "proton's_over_deuteron's_in_r²SCAN": 1.4}}, "Arrhenius_fit_of_D": {"activation_energy_eV": {"r²SCAN": 1.11, "HSE06": 1.15, "DD-PBE0": 1.14, "HISS": 1.09, "HSE06, relaxed": 1.18}, "log10_of_D0_in_cm²/s": {"r²SCAN": -1.8, "HSE06": -1.8, "DD-PBE0": -2.0, "HISS": -2.7, "HSE06, relaxed": -1.8}}, "notes": ["In the search, the defect was undone at 41 minima of charge +1, and the film gained under 0.05 eV at each.", "At 1 of these sites and saddles the modes failed, or didn't suit a minimum or a saddle, so the others' stand in.", "Of the minima that held D down, 2 were converged and kept.", "At 1 of the converged sites and tops the run in relaxed HSE06 failed or moved away, so the HSE06 single point stands in, plus the others' mean change on relaxing."], "run_times": ["rough r²SCAN relaxations of a search, in our DFT code, 7 runs (168 atoms): 33 to 176 s each on 4 vCPUs (AMD EPYC).", "rough r²SCAN searches for saddles, from guesses or nudged elastic bands, with their descents, in our DFT code, 15 runs (169 atoms): 633 to 2,817 s each on 4 vCPUs (AMD EPYC, Intel Xeon).", "rough r²SCAN searches for saddles, from guesses or nudged elastic bands, with their descents, in our DFT code, 105 runs (169 atoms): 29 to 114 s each on one H200.", "rough r²SCAN relaxations of a search, in our DFT code, 39 runs (168 atoms): 7 to 15 s each on one H200.", "rough r²SCAN relaxations of a search, in our DFT code (168 atoms): 13 s on one H100.", "rough r²SCAN searches for saddles, from guesses or nudged elastic bands, with their descents, in our DFT code (169 atoms): 137 s on 8 vCPUs (AMD EPYC).", "r²SCAN relaxation and single point, in our DFT code, 5 runs (169 atoms): 14 to 18 s each on one H200.", "single points in HSE06, DD-PBE0, HISS, with the search for lower states, in our DFT code, 13 runs (169 atoms): 36 to 55 s each on one H200.", "HSE06 relaxation and single point, in our DFT code, 5 runs (169 atoms): 21 to 28 s each on one H200.", "the whole cell's rough r²SCAN force constants, by finite differences, in our DFT code, 15 runs (169 atoms): 114 to 171 s each on one H200.", "single points in HSE06, DD-PBE0, HISS, with the search for lower states, in our DFT code, 7 runs (169 atoms): 37 to 56 s each on one H100.", "r²SCAN saddle search and single point, in our DFT code, 4 runs (169 atoms): 13 to 21 s each on one H100.", "HSE06 saddle search and single point, in our DFT code, 2 runs (169 atoms): 32 to 39 s each on one H100.", "HSE06 saddle search and single point, in our DFT code, 10 runs (169 atoms): 26 to 35 s each on one H200.", "r²SCAN saddle search and single point, in our DFT code, 8 runs (169 atoms): 13 to 21 s each on one H200.", "the whole cell's rough r²SCAN force constants, by finite differences, in our DFT code, 5 runs (169 atoms): 132 to 155 s each on one H100.", "the molecule H₂ in each method, in our DFT code (2 atoms): 114 s on 8 vCPUs (AMD EPYC).", "r²SCAN saddle search and single point, in our DFT code (169 atoms): 501 s on 8 vCPUs (Intel Xeon).", "r²SCAN relaxation and single point, in our DFT code, 2 runs (169 atoms): 187 to 265 s each on 8 vCPUs (AMD EPYC).", "HSE06 relaxation and single point, in our DFT code, 2 runs (169 atoms): 25 to 31 s each on one H100."]}